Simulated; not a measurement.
{"material": "Cu on AlSb(110)", "family": "semiconductors under one contact", "design": {"semiconductor": "AlSb", "face": "(110)", "contact": "Cu"}, "name": "Cu on AlSb(110)", "semiconductor": "AlSb", "semiconductor_face": "(110)", "contact": "Cu", "contact_structure": "fcc", "contact_space_group": "Fm-3m", "spin": "none, so any magnetic order is left out", "terminating_element": null, "segregated_element": null, "method": "Periodic cells of alternating semiconductor and contact, each with two interfaces and its own orientation of the contact, which takes the strain. The learned potential PET-MAD chose each cell's endings and arrangement. Our DFT code then relaxed all but the semiconductor's middle in r²SCAN (PAW, 480 eV). A barrier joins r²SCAN's Fermi level to the bulk's HSE06 band edges through the electrostatic potential in that middle, with spin–orbit coupling in the valence edge. It and the interface energy are means of the cell's two interfaces. The interface energy is against the bulk semiconductor and the strained contact, whose strain energy is the learned potential's, at the chemical potentials given, and against the pure element for any added atoms. A relaxation has settled once its forces are under 0.12 eV/Å and the next step promises under 0.03 eV, or once they are under 0.35 eV/Å and two steps have gained under 0.03 eV.", "check_against_measurements": {"summary": "The calculated electron barriers were compared with 84 published values, for cleanly laid metals and a few silicides on 16 semiconductors, and their difference between two semiconductors under one contact was 0.42 eV off (root mean square), or 0.38 eV without two partly finished cases. Diamond, SiC, GaN and ZnO were then set aside, as their barriers had been 0.6 to 1.2 eV off in separate checks of changing the contact, and on the other eleven it was 0.30 eV off, against 0.58 eV for predicting none, with barriers that were 0.16 eV too low on average, and nearly 0.4 eV on ZnS, ZnTe and CdTe. The difference between two contacts on one III–V crystal was worse than predicting none, and so was that between two nitrides or other such compounds on Si or Ge. On Ge, counting a later comparison, six of the seven contacts that were calculated under 0.35 eV measure 0.49 to 0.60. The ordered alloys, InAs, GaSb, AlSb, AlP, BP, BAs, BeTe, CdSe, the polar faces of CdS, compound contacts on any of these but Si and Ge, hole barriers, interface energies and the effect of changing the face are unchecked.", "properties": {"electron barrier": {"bar": "missed, with an error in a change of 0.42 eV, against a bar of 0.40 and 1.50 for predicting no change, once two partly finished cases are counted", "least_change_taken_as_resolved": "0.45 eV"}}, "failed": {"a barrier's change between two contacts on one III–V crystal": "an error in a change of 0.22 eV, against a bar of 0.40 and 0.17 for predicting no change", "a barrier's change between two nitrides or other such compounds on Si or Ge": "an error in a change of 0.36 eV, against a bar of 0.40 and 0.26 for predicting no change"}}, "notes": ["every interface is clean and at 0 K; the search lets the outer 3 to 4 Å of each crystal mix, which for a reactive metal can take up most or all of the contact, as that may be only 11 Å thick", "the search is short and can miss the lowest arrangement, and the barriers have no image lowering or band bending", "the k-mesh is shifted to leave out the zone's centre, so states at a band's very edge aren't sampled; a negative barrier means that the Fermi level lies in the band, and its size is rough", "VASP supplied the band edges' small steps from the k-mesh to the true extrema, and the spin–orbit shift"], "caution": "Some of these results are doubtful; see the notes after them.", "electron_barrier_eV": 0.87, "hole_barrier_eV": 0.7, "hse06_band_gap_eV": 1.57, "interface_energy_J_per_m2": 0.86, "values_are": "means over the cells", "cells_without_a_result": 0, "barrier_standard_error_eV": 0.07, "barrier_standard_error_is": "from the 0.14 eV by which such a contact's cells usually scatter", "chemical_potentials_against_the_elements_eV": {"Al": -0.27, "Sb": -0.27, "Cu": 0.0}, "cells": [{"contact_face": "(110)", "contact_strains_percent": [-0.2, -0.2], "area_angstrom2": 54.0, "formula": "Al24Cu64Sb24", "electron_barrier_eV": 0.71, "hole_barrier_eV": 0.86, "interface_energy_J_per_m2": 0.74, "k_mesh": [4, 4, 1], "largest_force_eV_per_angstrom": 0.038, "relaxation_settled": true, "thickest_mixed_layer_angstrom": 0.0, "contact_atoms": 64, "contact_atoms_over_3.6_angstrom_from_the_semiconductors": 36, "structure_from_the_learned_potential": {"lattice_angstrom": [[4.37, 6.18, 0.0], [-4.37, 6.18, 0.0], [1.442, -1.043, 38.668]], "species": ["Cu", "Cu", "Cu", "Cu", "Cu", "Cu", "Cu", "Cu", "Cu", "Cu", "Cu", "Cu", "Cu", "Cu", "Cu", "Cu", "Cu", "Cu", "Al", "Al", "Cu", "Cu", "Sb", "Sb", "Sb", "Sb", "Al", "Al", "Sb", "Sb", "Al", "Al", "Al", "Al", "Sb", "Sb", "Al", "Al", "Sb", "Sb", "Al", "Al", "Sb", "Sb", "Al", "Al", "Sb", "Sb", "Al", "Al", "Sb", "Sb", "Al", "Al", "Sb", "Sb", "Al", "Al", "Sb", "Sb", "Al", "Al", "Sb", "Sb", "Sb", "Sb", "Cu", "Cu", "Al", "Al", "Cu", "Cu", "Cu", "Cu", "Cu", "Cu", "Cu", "Cu", "Cu", "Cu", "Cu", "Cu", "Cu", "Cu", "Cu", "Cu", "Cu", "Cu", "Cu", "Cu", "Cu", "Cu", "Cu", "Cu", "Cu", "Cu", "Cu", "Cu", "Cu", "Cu", "Cu", "Cu", "Cu", "Cu", "Cu", "Cu", "Cu", "Cu", "Cu", "Cu", "Cu", "Cu"], "cartesian_positions_angstrom": [[1.185, 9.873, -16.173], [1.186, 3.692, -16.173], [-1.736, 5.755, -16.174], [2.634, 5.755, -16.173], [-0.273, 1.634, -16.144], [-0.273, 7.814, -16.143], [1.912, 7.816, -14.911], [-2.458, 7.816, -14.911], [-3.92, 5.741, -14.914], [0.45, 5.741, -14.913], [-0.994, 3.704, -14.893], [-0.994, 9.884, -14.891], [1.192, 3.684, -13.624], [1.191, 9.864, -13.623], [2.635, 5.758, -13.618], [-1.735, 5.758, -13.618], [-0.277, 1.634, -13.573], [-0.278, 7.815, -13.57], [-3.952, 5.66, -12.367], [0.419, 5.661, -12.365], [-1.03, 3.752, -12.312], [-1.034, 9.936, -12.303], [-2.443, 7.818, -12.002], [1.928, 7.819, -12.001], [0.028, 4.659, -9.841], [0.029, 10.839, -9.841], [-2.171, 3.129, -9.756], [2.199, 3.129, -9.756], [-2.185, 7.711, -7.641], [2.185, 7.71, -7.641], [-0.012, 6.192, -7.632], [4.358, 6.192, -7.631], [-2.185, 9.27, -5.463], [-2.185, 3.09, -5.463], [0.0, 10.816, -5.463], [0.0, 4.635, -5.463], [0.0, 0.0, -3.278], [0.0, 6.18, -3.278], [-2.185, 7.725, -3.278], [2.185, 7.725, -3.278], [-2.185, 9.27, -1.092], [-2.185, 3.09, -1.092], [0.0, 10.816, -1.092], [0.0, 4.635, -1.092], [0.0, 0.0, 1.092], [0.0, 6.18, 1.092], [-2.185, 7.725, 1.092], [2.185, 7.725, 1.092], [2.185, 3.09, 3.278], [-2.185, 3.09, 3.278], [0.0, 10.816, 3.278], [0.0, 4.635, 3.278], [0.0, 0.0, 5.463], [0.0, 6.18, 5.463], [-2.185, 7.725, 5.463], [2.185, 7.725, 5.463], [2.167, 9.28, 7.632], [2.167, 3.1, 7.632], [-0.007, 10.798, 7.64], [-0.006, 4.618, 7.64], [0.006, 0.036, 9.754], [0.006, 6.217, 9.754], [2.206, 7.743, 9.841], [-2.165, 7.743, 9.841], [-0.269, 10.908, 12.0], [-0.27, 4.727, 12.0], [1.144, 6.842, 12.305], [-3.225, 6.841, 12.31], [-1.777, 8.748, 12.367], [-1.776, 2.567, 12.368], [1.895, 4.72, 13.574], [-2.475, 4.72, 13.574], [0.438, 8.844, 13.619], [0.438, 2.664, 13.62], [-1.004, 6.77, 13.625], [3.366, 6.769, 13.626], [1.18, 6.788, 14.893], [-3.19, 6.788, 14.894], [-1.747, 8.825, 14.913], [-1.747, 2.645, 14.914], [-0.286, 10.899, 14.913], [-0.287, 4.719, 14.913], [1.898, 4.716, 16.143], [-2.472, 4.716, 16.144], [0.436, 8.836, 16.174], [0.436, 2.656, 16.174], [-1.012, 6.774, 16.176], [3.358, 6.774, 16.176], [-3.2, 6.775, 17.43], [-1.751, 8.835, 17.442], [-0.288, 4.714, 17.432], [-0.289, 10.894, 17.432], [1.17, 6.775, 17.43], [-1.751, 2.654, 17.442], [0.438, 2.652, 18.707], [1.894, 4.716, 18.691], [-1.017, 6.773, 18.707], [3.353, 6.773, 18.707], [0.438, 8.833, 18.707], [-2.476, 4.715, 18.691], [-0.292, 4.712, 19.963], [1.168, 6.774, 19.974], [-1.746, 8.833, 19.969], [-1.746, 2.653, 19.969], [-0.292, 10.892, 19.963], [-3.202, 6.774, 19.974], [-1.016, 6.772, 21.238], [0.442, 8.832, 21.243], [1.89, 4.713, 21.225], [-2.48, 4.713, 21.225], [3.354, 6.772, 21.238], [0.442, 2.652, 21.242]]}, "structure_relaxed_in_r2scan": {"lattice_angstrom": [[4.37, 6.18, 0.0], [-4.37, 6.18, 0.0], [1.43, -1.053, 38.72]], "species": ["Cu", "Cu", "Cu", "Cu", "Cu", "Cu", "Cu", "Cu", "Cu", "Cu", "Cu", "Cu", "Cu", "Cu", "Cu", "Cu", "Cu", "Cu", "Al", "Al", "Cu", "Cu", "Sb", "Sb", "Sb", "Sb", "Al", "Al", "Sb", "Sb", "Al", "Al", "Al", "Al", "Sb", "Sb", "Al", "Al", "Sb", "Sb", "Al", "Al", "Sb", "Sb", "Al", "Al", "Sb", "Sb", "Al", "Al", "Sb", "Sb", "Al", "Al", "Sb", "Sb", "Al", "Al", "Sb", "Sb", "Al", "Al", "Sb", "Sb", "Sb", "Sb", "Cu", "Cu", "Al", "Al", "Cu", "Cu", "Cu", "Cu", "Cu", "Cu", "Cu", "Cu", "Cu", "Cu", "Cu", "Cu", "Cu", "Cu", "Cu", "Cu", "Cu", "Cu", "Cu", "Cu", "Cu", "Cu", "Cu", "Cu", "Cu", "Cu", "Cu", "Cu", "Cu", "Cu", "Cu", "Cu", "Cu", "Cu", "Cu", "Cu", "Cu", "Cu", "Cu", "Cu", "Cu", "Cu"], "cartesian_positions_angstrom": [[1.19, 9.87, -16.198], [1.19, 3.69, -16.198], [-1.723, 5.76, -16.19], [2.647, 5.759, -16.19], [-0.265, 1.633, -16.152], [-0.266, 7.813, -16.151], [1.917, 7.815, -14.919], [-2.453, 7.814, -14.919], [-3.905, 5.743, -14.924], [0.465, 5.743, -14.924], [-0.988, 3.698, -14.92], [-0.988, 9.878, -14.919], [1.192, 3.666, -13.632], [1.192, 9.846, -13.632], [2.659, 5.741, -13.62], [-1.711, 5.741, -13.621], [-0.281, 1.631, -13.553], [-0.281, 7.812, -13.552], [-3.889, 5.625, -12.367], [0.481, 5.625, -12.367], [-1.061, 3.762, -12.338], [-1.062, 9.944, -12.335], [-2.464, 7.812, -11.954], [1.907, 7.812, -11.954], [0.018, 4.668, -9.845], [0.019, 10.849, -9.845], [-2.181, 3.128, -9.752], [2.189, 3.128, -9.752], [-2.195, 7.719, -7.617], [2.175, 7.718, -7.617], [-0.021, 6.197, -7.634], [4.349, 6.197, -7.634], [-2.185, 9.27, -5.463], [-2.185, 3.09, -5.463], [0.0, 10.816, -5.463], [0.0, 4.635, -5.463], [0.0, 0.0, -3.278], [0.0, 6.18, -3.278], [-2.185, 7.725, -3.278], [2.185, 7.725, -3.278], [-2.185, 9.27, -1.092], [-2.185, 3.09, -1.092], [0.0, 10.816, -1.092], [0.0, 4.635, -1.092], [0.0, 0.0, 1.092], [0.0, 6.18, 1.092], [-2.185, 7.725, 1.092], [2.185, 7.725, 1.092], [2.185, 3.09, 3.278], [-2.185, 3.09, 3.278], [0.0, 10.816, 3.278], [0.0, 4.635, 3.278], [0.0, 0.0, 5.463], [0.0, 6.18, 5.463], [-2.185, 7.725, 5.463], [2.185, 7.725, 5.463], [2.16, 9.287, 7.633], [2.16, 3.107, 7.633], [-0.015, 10.808, 7.615], [-0.015, 4.628, 7.616], [-0.01, 0.039, 9.75], [-0.01, 6.219, 9.75], [2.192, 7.758, 9.843], [-2.179, 7.758, 9.843], [-0.288, 10.908, 11.956], [-0.288, 4.728, 11.956], [1.117, 6.852, 12.338], [-3.252, 6.852, 12.34], [-1.712, 8.715, 12.365], [-1.712, 2.534, 12.365], [1.895, 4.719, 13.546], [-2.475, 4.719, 13.547], [0.464, 8.83, 13.622], [0.464, 2.65, 13.622], [-1.005, 6.756, 13.632], [3.365, 6.756, 13.632], [1.182, 6.782, 14.917], [-3.188, 6.782, 14.917], [-1.734, 8.828, 14.917], [-1.734, 2.648, 14.918], [-0.282, 10.898, 14.92], [-0.282, 4.718, 14.92], [1.902, 4.708, 16.146], [-2.468, 4.708, 16.146], [0.445, 8.84, 16.184], [0.445, 2.66, 16.185], [-1.012, 6.772, 16.192], [3.358, 6.772, 16.192], [-3.198, 6.769, 17.446], [-1.743, 8.833, 17.452], [-0.284, 4.714, 17.448], [-0.284, 10.894, 17.448], [1.172, 6.769, 17.446], [-1.743, 2.653, 17.452], [0.444, 2.645, 18.721], [1.898, 4.713, 18.706], [-1.018, 6.772, 18.73], [3.352, 6.772, 18.73], [0.444, 8.825, 18.721], [-2.472, 4.713, 18.706], [-0.288, 4.7, 19.986], [1.172, 6.77, 20.0], [-1.748, 8.835, 19.987], [-1.748, 2.654, 19.987], [-0.288, 10.881, 19.986], [-3.198, 6.77, 20.0], [-1.014, 6.764, 21.266], [0.436, 8.824, 21.265], [1.894, 4.707, 21.256], [-2.476, 4.707, 21.256], [3.357, 6.764, 21.267], [0.436, 2.643, 21.265]]}}, {"contact_face": "(110)", "contact_strains_percent": [-0.2, -0.2], "area_angstrom2": 81.0, "formula": "Al37Cu86Sb36", "electron_barrier_eV": 0.95, "hole_barrier_eV": 0.62, "interface_energy_J_per_m2": 0.91, "rough_electron_barriers_at_the_semiconductors_upper_and_lower_faces_from_the_field_in_its_middle_eV": [0.89, 1.0], "k_mesh": [4, 4, 1], "largest_force_eV_per_angstrom": 0.036, "relaxation_settled": true, "thickest_mixed_layer_angstrom": 2.2, "contact_atoms": 86, "contact_atoms_over_3.6_angstrom_from_the_semiconductors": 39, "structure_from_the_learned_potential": {"lattice_angstrom": [[4.37, 6.18, 0.0], [-8.74, 6.18, 0.0], [3.915, -2.564, 37.594]], "species": ["Cu", "Cu", "Cu", "Cu", "Cu", "Cu", "Cu", "Cu", "Cu", "Cu", "Cu", "Cu", "Cu", "Cu", "Al", "Cu", "Cu", "Al", "Cu", "Cu", "Al", "Cu", "Cu", "Cu", "Sb", "Cu", "Cu", "Sb", "Sb", "Sb", "Sb", "Al", "Sb", "Al", "Al", "Al", "Sb", "Al", "Al", "Sb", "Sb", "Al", "Al", "Al", "Sb", "Sb", "Sb", "Al", "Al", "Al", "Sb", "Sb", "Sb", "Al", "Al", "Al", "Sb", "Sb", "Sb", "Al", "Al", "Al", "Sb", "Sb", "Sb", "Al", "Al", "Al", "Sb", "Sb", "Sb", "Al", "Al", "Al", "Sb", "Sb", "Sb", "Sb", "Al", "Sb", "Al", "Al", "Sb", "Al", "Al", "Sb", "Sb", "Al", "Sb", "Sb", "Sb", "Cu", "Cu", "Cu", "Al", "Al", "Sb", "Cu", "Cu", "Cu", "Cu", "Cu", "Al", "Al", "Cu", "Cu", "Cu", "Cu", "Cu", "Cu", "Cu", "Cu", "Cu", "Cu", "Cu", "Cu", "Cu", "Cu", "Cu", "Cu", "Cu", "Cu", "Cu", "Cu", "Cu", "Cu", "Cu", "Cu", "Cu", "Cu", "Cu", "Cu", "Cu", "Cu", "Cu", "Cu", "Cu", "Cu", "Cu", "Cu", "Cu", "Cu", "Cu", "Cu", "Cu", "Cu", "Cu", "Cu", "Cu", "Cu", "Cu", "Cu", "Cu", "Cu", "Cu", "Cu", "Cu", "Cu", "Cu"], "cartesian_positions_angstrom": [[-6.198, 6.546, -15.282], [-2.809, 9.246, -15.254], [-2.315, 1.712, -15.22], [-0.39, 8.591, -15.236], [0.122, 1.026, -15.223], [-1.33, 5.159, -15.192], [1.074, 4.51, -15.197], [-5.208, 9.977, -15.196], [-3.782, 5.827, -15.167], [-6.938, 8.638, -14.009], [-5.47, 4.49, -14.007], [-2.09, 7.15, -13.956], [-0.61, 3.093, -13.95], [-3.03, 3.778, -13.94], [-3.476, 11.355, -13.943], [0.359, 6.573, -13.857], [2.797, 5.867, -13.863], [-4.538, 7.82, -13.827], [-2.793, 9.259, -12.763], [-0.364, 8.704, -12.663], [1.107, 4.462, -12.63], [-1.294, 5.03, -12.583], [-5.203, 10.02, -12.575], [-3.924, 5.626, -12.448], [-2.184, 1.778, -12.289], [4.336, 6.237, -11.916], [-6.321, 5.108, -11.733], [-6.525, 7.68, -11.706], [-2.09, 7.168, -11.368], [-0.012, 4.616, -9.978], [-4.352, 4.685, -9.922], [-2.209, 3.057, -9.876], [-4.372, 10.886, -9.835], [-2.189, 9.331, -9.779], [2.214, 3.142, -9.644], [-0.005, 6.16, -7.71], [2.17, 7.716, -7.676], [-4.342, 6.161, -7.663], [4.362, 6.202, -7.618], [-2.174, 7.722, -7.622], [-6.534, 7.676, -7.575], [-2.185, 9.27, -5.463], [-6.555, 9.27, -5.463], [-2.185, 3.09, -5.463], [-4.37, 4.635, -5.463], [-4.37, 10.816, -5.463], [0.0, 4.635, -5.463], [-4.37, 6.18, -3.278], [-4.37, 12.361, -3.278], [0.0, 6.18, -3.278], [-2.185, 7.725, -3.278], [-6.555, 7.725, -3.278], [2.185, 7.725, -3.278], [-2.185, 9.27, -1.092], [-6.555, 9.27, -1.092], [-2.185, 3.09, -1.092], [-4.37, 4.635, -1.092], [-4.37, 10.816, -1.092], [0.0, 4.635, -1.092], [-4.37, 6.18, 1.092], [-8.74, 6.18, 1.092], [0.0, 6.18, 1.092], [-2.185, 7.725, 1.092], [-6.555, 7.725, 1.092], [2.185, 7.725, 1.092], [-2.185, 9.27, 3.278], [-6.555, 9.27, 3.278], [-2.185, 3.09, 3.278], [-4.37, 4.635, 3.278], [-4.37, 10.816, 3.278], [0.0, 4.635, 3.278], [-4.37, 6.18, 5.463], [-8.74, 6.18, 5.463], [0.0, 6.18, 5.463], [-2.185, 7.725, 5.463], [-6.555, 7.725, 5.463], [2.185, 7.725, 5.463], [-4.368, 4.494, 7.544], [2.195, 3.125, 7.625], [0.02, 4.67, 7.632], [-2.257, 9.287, 7.633], [-2.133, 3.059, 7.684], [-4.392, 10.88, 7.731], [-4.453, 6.063, 9.628], [0.105, 6.354, 9.745], [-6.518, 7.693, 9.749], [-2.322, 7.642, 9.765], [-8.729, 6.204, 9.993], [-2.066, 1.759, 10.07], [0.291, 4.223, 11.426], [-4.709, 4.601, 11.866], [-2.178, 3.795, 12.142], [1.086, 6.746, 12.16], [-3.685, 8.174, 12.197], [-6.234, 8.762, 12.204], [-1.232, 7.576, 12.228], [-4.265, 10.929, 12.379], [1.945, 4.689, 13.422], [-5.406, 6.71, 13.451], [-2.085, 9.608, 13.464], [0.435, 8.8, 13.502], [-0.622, 5.429, 13.502], [-3.015, 6.009, 13.522], [-1.52, 1.829, 13.52], [-7.845, 7.334, 13.559], [0.18, 3.292, 14.68], [3.561, 5.966, 14.728], [-3.734, 8.133, 14.739], [-6.17, 8.748, 14.741], [-1.322, 7.48, 14.758], [1.127, 6.711, 14.756], [-2.238, 3.941, 14.785], [-7.161, 5.334, 14.804], [-4.718, 4.652, 14.81], [1.843, 4.635, 15.996], [-5.436, 6.72, 16.024], [-3.004, 6.033, 16.039], [-0.58, 5.353, 16.024], [-2.047, 9.465, 16.052], [-1.525, 1.885, 16.046], [0.404, 8.772, 16.055], [-4.483, 10.121, 16.055], [-7.877, 7.396, 16.063], [-1.308, 7.4, 17.312], [-2.278, 3.963, 17.304], [1.123, 6.702, 17.294], [-3.74, 8.086, 17.297], [-4.707, 4.657, 17.319], [-6.172, 8.769, 17.298], [-7.14, 5.338, 17.314], [0.141, 3.288, 17.288], [3.54, 6.003, 17.289], [-3.01, 6.036, 18.576], [0.388, 8.766, 18.571], [-0.582, 5.339, 18.565], [-5.441, 6.714, 18.572], [-2.037, 9.457, 18.586], [-7.873, 7.403, 18.58], [-4.468, 10.143, 18.593], [-1.554, 1.897, 18.565], [1.839, 4.64, 18.562], [-4.71, 4.651, 19.833], [-1.309, 7.399, 19.85], [-2.284, 3.974, 19.806], [-7.138, 5.343, 19.849], [-3.744, 8.096, 19.838], [3.541, 6.018, 19.826], [-6.169, 8.764, 19.848], [1.114, 6.698, 19.823], [0.139, 3.279, 19.846], [-2.045, 9.459, 21.131], [-3.024, 6.053, 21.105], [0.395, 8.765, 21.098], [-4.473, 10.153, 21.132], [-5.438, 6.714, 21.12], [1.843, 4.627, 21.102], [-7.866, 7.402, 21.121], [-0.588, 5.334, 21.122], [-1.553, 1.902, 21.078]]}, "structure_relaxed_in_r2scan": {"lattice_angstrom": [[4.37, 6.18, 0.0], [-8.74, 6.18, 0.0], [3.907, -2.569, 37.618]], "species": ["Cu", "Cu", "Cu", "Cu", "Cu", "Cu", "Cu", "Cu", "Cu", "Cu", "Cu", "Cu", "Cu", "Cu", "Al", "Cu", "Cu", "Al", "Cu", "Cu", "Al", "Cu", "Cu", "Cu", "Sb", "Cu", "Cu", "Sb", "Sb", "Sb", "Sb", "Al", "Sb", "Al", "Al", "Al", "Sb", "Al", "Al", "Sb", "Sb", "Al", "Al", "Al", "Sb", "Sb", "Sb", "Al", "Al", "Al", "Sb", "Sb", "Sb", "Al", "Al", "Al", "Sb", "Sb", "Sb", "Al", "Al", "Al", "Sb", "Sb", "Sb", "Al", "Al", "Al", "Sb", "Sb", "Sb", "Al", "Al", "Al", "Sb", "Sb", "Sb", "Sb", "Al", "Sb", "Al", "Al", "Sb", "Al", "Al", "Sb", "Sb", "Al", "Sb", "Sb", "Sb", "Cu", "Cu", "Cu", "Al", "Al", "Sb", "Cu", "Cu", "Cu", "Cu", "Cu", "Al", "Al", "Cu", "Cu", "Cu", "Cu", "Cu", "Cu", "Cu", "Cu", "Cu", "Cu", "Cu", "Cu", "Cu", "Cu", "Cu", "Cu", "Cu", "Cu", "Cu", "Cu", "Cu", "Cu", "Cu", "Cu", "Cu", "Cu", "Cu", "Cu", "Cu", "Cu", "Cu", "Cu", "Cu", "Cu", "Cu", "Cu", "Cu", "Cu", "Cu", "Cu", "Cu", "Cu", "Cu", "Cu", "Cu", "Cu", "Cu", "Cu", "Cu", "Cu", "Cu", "Cu", "Cu", "Cu", "Cu"], "cartesian_positions_angstrom": [[-6.19, 6.549, -15.29], [-2.801, 9.242, -15.257], [-2.312, 1.717, -15.256], [-0.382, 8.592, -15.262], [0.121, 1.033, -15.239], [-1.331, 5.152, -15.209], [1.077, 4.518, -15.223], [-5.203, 9.982, -15.208], [-3.781, 5.818, -15.183], [-6.944, 8.648, -14.036], [-5.457, 4.484, -14.007], [-2.097, 7.141, -13.966], [-0.611, 3.081, -13.958], [-3.026, 3.772, -13.948], [-3.47, 11.364, -13.939], [0.357, 6.572, -13.892], [2.8, 5.89, -13.878], [-4.54, 7.82, -13.812], [-2.788, 9.269, -12.751], [-0.374, 8.668, -12.712], [1.123, 4.476, -12.657], [-1.285, 5.024, -12.613], [-5.197, 10.05, -12.607], [-3.915, 5.637, -12.453], [-2.212, 1.79, -12.286], [4.319, 6.235, -11.908], [-6.308, 5.112, -11.739], [-6.543, 7.683, -11.724], [-2.073, 7.165, -11.371], [0.003, 4.61, -9.978], [-4.358, 4.667, -9.917], [-2.198, 3.043, -9.863], [-4.387, 10.885, -9.832], [-2.201, 9.341, -9.774], [2.216, 3.124, -9.642], [-0.015, 6.163, -7.708], [2.168, 7.714, -7.658], [-4.351, 6.156, -7.67], [4.363, 6.198, -7.621], [-2.187, 7.731, -7.62], [-6.538, 7.677, -7.565], [-2.185, 9.27, -5.463], [-6.555, 9.27, -5.463], [-2.185, 3.09, -5.463], [-4.37, 4.635, -5.463], [-4.37, 10.816, -5.463], [0.0, 4.635, -5.463], [-4.37, 6.18, -3.278], [-4.37, 12.361, -3.278], [0.0, 6.18, -3.278], [-2.185, 7.725, -3.278], [-6.555, 7.725, -3.278], [2.185, 7.725, -3.278], [-2.185, 9.27, -1.092], [-6.555, 9.27, -1.092], [-2.185, 3.09, -1.092], [-4.37, 4.635, -1.092], [-4.37, 10.816, -1.092], [0.0, 4.635, -1.092], [-4.37, 6.18, 1.092], [-8.74, 6.18, 1.092], [0.0, 6.18, 1.092], [-2.185, 7.725, 1.092], [-6.555, 7.725, 1.092], [2.185, 7.725, 1.092], [-2.185, 9.27, 3.278], [-6.555, 9.27, 3.278], [-2.185, 3.09, 3.278], [-4.37, 4.635, 3.278], [-4.37, 10.816, 3.278], [0.0, 4.635, 3.278], [-4.37, 6.18, 5.463], [-8.74, 6.18, 5.463], [0.0, 6.18, 5.463], [-2.185, 7.725, 5.463], [-6.555, 7.725, 5.463], [2.185, 7.725, 5.463], [-4.372, 4.5, 7.534], [2.178, 3.112, 7.63], [0.012, 4.68, 7.636], [-2.265, 9.295, 7.629], [-2.139, 3.059, 7.686], [-4.411, 10.876, 7.718], [-4.45, 6.056, 9.63], [0.071, 6.355, 9.75], [-6.544, 7.671, 9.75], [-2.333, 7.65, 9.76], [-8.755, 6.172, 10.004], [-2.088, 1.752, 10.08], [0.294, 4.221, 11.407], [-4.711, 4.607, 11.878], [-2.187, 3.807, 12.105], [1.052, 6.734, 12.162], [-3.675, 8.178, 12.215], [-6.19, 8.754, 12.196], [-1.25, 7.58, 12.241], [-4.263, 10.877, 12.359], [1.946, 4.689, 13.399], [-5.398, 6.713, 13.469], [-2.077, 9.615, 13.477], [0.436, 8.793, 13.496], [-0.627, 5.406, 13.492], [-3.011, 6.017, 13.511], [-1.519, 1.815, 13.47], [-7.832, 7.35, 13.55], [0.182, 3.284, 14.679], [3.571, 5.962, 14.696], [-3.717, 8.13, 14.747], [-6.156, 8.755, 14.74], [-1.306, 7.467, 14.76], [1.122, 6.696, 14.731], [-2.25, 3.931, 14.77], [-7.145, 5.345, 14.796], [-4.712, 4.66, 14.821], [1.851, 4.635, 15.987], [-5.43, 6.731, 16.031], [-2.993, 6.022, 16.041], [-0.583, 5.347, 16.021], [-2.032, 9.464, 16.044], [-1.521, 1.884, 16.035], [0.403, 8.765, 16.054], [-4.47, 10.131, 16.045], [-7.875, 7.394, 16.057], [-1.304, 7.403, 17.312], [-2.278, 3.954, 17.304], [1.13, 6.698, 17.283], [-3.735, 8.091, 17.283], [-4.695, 4.656, 17.32], [-6.165, 8.778, 17.299], [-7.13, 5.334, 17.302], [0.146, 3.295, 17.28], [3.545, 6.003, 17.276], [-3.007, 6.042, 18.576], [0.392, 8.758, 18.583], [-0.58, 5.342, 18.563], [-5.433, 6.713, 18.576], [-2.037, 9.46, 18.587], [-7.862, 7.406, 18.568], [-4.467, 10.145, 18.584], [-1.55, 1.901, 18.571], [1.84, 4.642, 18.572], [-4.707, 4.643, 19.835], [-1.308, 7.397, 19.864], [-2.278, 3.983, 19.813], [-7.135, 5.347, 19.84], [-3.745, 8.098, 19.835], [3.55, 6.016, 19.823], [-6.164, 8.764, 19.857], [1.111, 6.695, 19.828], [0.136, 3.275, 19.844], [-2.041, 9.455, 21.134], [-3.03, 6.05, 21.109], [0.403, 8.771, 21.108], [-4.472, 10.148, 21.127], [-5.436, 6.711, 21.123], [1.843, 4.627, 21.12], [-7.867, 7.4, 21.124], [-0.586, 5.326, 21.135], [-1.562, 1.894, 21.08]]}}, {"contact_face": "(311)", "contact_strains_percent": [4.2, -2.2], "area_angstrom2": 54.0, "formula": "Al28Cu59Sb28", "electron_barrier_eV": 0.95, "hole_barrier_eV": 0.62, "interface_energy_J_per_m2": 0.9, "k_mesh": [4, 4, 1], "largest_force_eV_per_angstrom": 0.031, "relaxation_settled": true, "thickest_mixed_layer_angstrom": 1.3, "contact_atoms": 59, "contact_atoms_over_3.6_angstrom_from_the_semiconductors": 31, "structure_from_the_learned_potential": {"lattice_angstrom": [[4.37, 6.18, 0.0], [-4.37, 6.18, 0.0], [-2.305, 0.44, 42.277]], "species": ["Cu", "Cu", "Cu", "Cu", "Cu", "Cu", "Cu", "Cu", "Cu", "Cu", "Cu", "Cu", "Cu", "Cu", "Cu", "Cu", "Cu", "Cu", "Al", "Al", "Cu", "Sb", "Sb", "Sb", "Sb", "Al", "Al", "Al", "Al", "Sb", "Sb", "Sb", "Sb", "Al", "Al", "Al", "Al", "Sb", "Sb", "Al", "Al", "Sb", "Sb", "Al", "Al", "Sb", "Sb", "Al", "Al", "Sb", "Sb", "Al", "Al", "Sb", "Sb", "Al", "Al", "Sb", "Sb", "Al", "Al", "Sb", "Sb", "Sb", "Sb", "Al", "Al", "Al", "Al", "Sb", "Sb", "Sb", "Sb", "Cu", "Cu", "Cu", "Al", "Cu", "Al", "Cu", "Cu", "Cu", "Cu", "Cu", "Cu", "Cu", "Cu", "Cu", "Cu", "Cu", "Cu", "Cu", "Cu", "Cu", "Cu", "Cu", "Cu", "Cu", "Cu", "Cu", "Cu", "Cu", "Cu", "Cu", "Cu", "Cu", "Cu", "Cu", "Cu", "Cu", "Cu", "Cu", "Cu", "Cu", "Cu"], "cartesian_positions_angstrom": [[-0.656, 2.807, -18.434], [3.706, 6.527, -18.425], [-0.668, 10.221, -18.397], [-0.667, 5.299, -18.387], [-0.633, 7.753, -18.36], [1.715, 5.308, -17.385], [-2.645, 4.029, -17.364], [-2.647, 6.528, -17.326], [1.719, 2.807, -17.327], [1.742, 7.764, -17.278], [-0.276, 3.99, -16.311], [-0.266, 11.516, -16.295], [-0.256, 1.563, -16.241], [-0.26, 8.997, -16.208], [-0.279, 6.528, -16.141], [2.133, 4.085, -15.257], [-2.268, 5.248, -15.23], [2.114, 6.538, -15.14], [-2.27, 7.773, -15.104], [2.241, 8.977, -15.01], [0.181, 7.844, -13.985], [0.092, 4.935, -13.96], [0.01, 10.552, -13.901], [-2.228, 7.775, -12.191], [2.281, 7.82, -12.155], [0.018, 12.343, -11.889], [0.015, 6.38, -11.728], [2.17, 3.091, -9.924], [-2.168, 3.111, -9.876], [-0.005, 10.782, -9.764], [0.014, 4.645, -9.74], [-2.189, 7.744, -7.699], [2.198, 7.741, -7.682], [0.004, 12.375, -7.613], [0.002, 6.219, -7.593], [-2.185, 9.27, -5.463], [-2.185, 3.09, -5.463], [0.0, 10.816, -5.463], [0.0, 4.635, -5.463], [0.0, 0.0, -3.278], [0.0, 6.18, -3.278], [-2.185, 7.725, -3.278], [2.185, 7.725, -3.278], [-2.185, 9.27, -1.092], [-2.185, 3.09, -1.092], [0.0, 10.816, -1.092], [0.0, 4.635, -1.092], [0.0, 0.0, 1.092], [0.0, 6.18, 1.092], [-2.185, 7.725, 1.092], [2.185, 7.725, 1.092], [2.185, 3.09, 3.278], [-2.185, 3.09, 3.278], [0.0, 10.816, 3.278], [0.0, 4.635, 3.278], [0.0, 0.0, 5.463], [0.0, 6.18, 5.463], [-2.185, 7.725, 5.463], [2.185, 7.725, 5.463], [-2.2, 3.14, 7.601], [-2.178, 9.255, 7.633], [0.025, 4.632, 7.667], [-0.029, 10.843, 7.693], [-2.17, 7.604, 9.75], [2.172, 7.817, 9.799], [0.074, 6.172, 9.859], [4.297, 6.204, 9.904], [-2.259, 3.398, 11.801], [-2.157, 9.162, 11.854], [0.11, 4.641, 12.094], [-0.161, 10.963, 12.203], [-2.535, 6.979, 13.852], [1.872, 8.141, 14.015], [1.516, 5.646, 14.133], [1.636, 3.286, 14.26], [-0.381, 11.868, 14.883], [-0.281, 9.457, 15.28], [-0.283, 6.97, 15.316], [-0.3, 4.465, 15.352], [-0.214, 1.961, 15.336], [-2.32, 5.722, 16.246], [-2.243, 3.247, 16.333], [2.134, 4.513, 16.339], [2.144, 6.921, 16.377], [-2.238, 8.201, 16.377], [0.134, 10.701, 17.372], [0.122, 0.755, 17.453], [0.127, 5.742, 17.467], [0.165, 3.237, 17.48], [0.135, 8.213, 17.482], [-1.863, 4.493, 18.455], [-1.866, 6.957, 18.497], [2.527, 8.194, 18.511], [-1.839, 9.445, 18.51], [2.513, 5.721, 18.523], [0.55, 6.966, 19.61], [0.543, 4.487, 19.597], [0.555, 2.006, 19.607], [-3.827, 5.722, 19.589], [0.554, 9.452, 19.579], [-1.43, 5.724, 20.635], [-1.426, 3.257, 20.641], [2.95, 6.963, 20.662], [2.946, 4.488, 20.661], [-1.423, 8.199, 20.644], [0.974, 10.679, 21.73], [0.98, 8.205, 21.718], [0.975, 5.72, 21.732], [0.983, 3.248, 21.742], [-3.385, 6.962, 21.748], [-0.993, 9.424, 22.797], [-0.994, 6.971, 22.784], [-1.0, 4.491, 22.783], [-0.975, 2.02, 22.798], [3.369, 5.726, 22.796]]}, "structure_relaxed_in_r2scan": {"lattice_angstrom": [[4.37, 6.18, 0.0], [-4.37, 6.18, 0.0], [-2.336, 0.455, 42.315]], "species": ["Cu", "Cu", "Cu", "Cu", "Cu", "Cu", "Cu", "Cu", "Cu", "Cu", "Cu", "Cu", "Cu", "Cu", "Cu", "Cu", "Cu", "Cu", "Al", "Al", "Cu", "Sb", "Sb", "Sb", "Sb", "Al", "Al", "Al", "Al", "Sb", "Sb", "Sb", "Sb", "Al", "Al", "Al", "Al", "Sb", "Sb", "Al", "Al", "Sb", "Sb", "Al", "Al", "Sb", "Sb", "Al", "Al", "Sb", "Sb", "Al", "Al", "Sb", "Sb", "Al", "Al", "Sb", "Sb", "Al", "Al", "Sb", "Sb", "Sb", "Sb", "Al", "Al", "Al", "Al", "Sb", "Sb", "Sb", "Sb", "Cu", "Cu", "Cu", "Al", "Cu", "Al", "Cu", "Cu", "Cu", "Cu", "Cu", "Cu", "Cu", "Cu", "Cu", "Cu", "Cu", "Cu", "Cu", "Cu", "Cu", "Cu", "Cu", "Cu", "Cu", "Cu", "Cu", "Cu", "Cu", "Cu", "Cu", "Cu", "Cu", "Cu", "Cu", "Cu", "Cu", "Cu", "Cu", "Cu", "Cu", "Cu"], "cartesian_positions_angstrom": [[-0.634, 2.798, -18.453], [3.719, 6.512, -18.438], [-0.656, 10.213, -18.41], [-0.653, 5.279, -18.404], [-0.609, 7.74, -18.377], [1.714, 5.296, -17.407], [-2.65, 4.016, -17.372], [-2.628, 6.508, -17.346], [1.733, 2.801, -17.347], [1.74, 7.754, -17.298], [-0.271, 3.983, -16.309], [-0.279, 11.509, -16.288], [-0.269, 1.552, -16.259], [-0.262, 8.987, -16.206], [-0.292, 6.516, -16.159], [2.109, 4.073, -15.259], [-2.294, 5.233, -15.227], [2.084, 6.518, -15.195], [-2.303, 7.752, -15.124], [2.216, 8.96, -15.028], [0.199, 7.818, -13.958], [0.072, 4.977, -13.947], [0.003, 10.515, -13.883], [-2.242, 7.794, -12.186], [2.29, 7.838, -12.142], [0.016, 12.345, -11.897], [0.011, 6.416, -11.71], [2.167, 3.098, -9.92], [-2.168, 3.125, -9.877], [-0.009, 10.795, -9.763], [0.011, 4.665, -9.734], [-2.192, 7.752, -7.687], [2.199, 7.752, -7.674], [0.003, 12.372, -7.619], [0.004, 6.222, -7.594], [-2.185, 9.27, -5.463], [-2.185, 3.09, -5.463], [0.0, 10.816, -5.463], [0.0, 4.635, -5.463], [0.0, 0.0, -3.278], [0.0, 6.18, -3.278], [-2.185, 7.725, -3.278], [2.185, 7.725, -3.278], [-2.185, 9.27, -1.092], [-2.185, 3.09, -1.092], [0.0, 10.816, -1.092], [0.0, 4.635, -1.092], [0.0, 0.0, 1.092], [0.0, 6.18, 1.092], [-2.185, 7.725, 1.092], [2.185, 7.725, 1.092], [2.185, 3.09, 3.278], [-2.185, 3.09, 3.278], [0.0, 10.816, 3.278], [0.0, 4.635, 3.278], [0.0, 0.0, 5.463], [0.0, 6.18, 5.463], [-2.185, 7.725, 5.463], [2.185, 7.725, 5.463], [-2.19, 3.135, 7.602], [-2.18, 9.262, 7.631], [0.022, 4.642, 7.65], [-0.021, 10.839, 7.67], [-2.169, 7.635, 9.748], [2.192, 7.814, 9.778], [0.075, 6.196, 9.834], [4.319, 6.199, 9.881], [-2.22, 3.38, 11.796], [-2.17, 9.181, 11.872], [0.115, 4.677, 12.054], [-0.13, 10.927, 12.152], [-2.55, 6.971, 13.826], [1.883, 8.093, 13.98], [1.488, 5.622, 14.114], [1.671, 3.262, 14.287], [-0.376, 11.862, 14.856], [-0.256, 9.455, 15.28], [-0.288, 6.974, 15.315], [-0.271, 4.462, 15.391], [-0.206, 1.953, 15.338], [-2.314, 5.72, 16.245], [-2.234, 3.239, 16.308], [2.158, 4.512, 16.35], [2.148, 6.909, 16.369], [-2.23, 8.187, 16.399], [0.137, 10.702, 17.37], [0.119, 0.751, 17.458], [0.125, 5.752, 17.484], [0.159, 3.224, 17.502], [0.147, 8.218, 17.484], [-1.876, 4.489, 18.457], [-1.876, 6.957, 18.517], [2.519, 8.182, 18.503], [-1.84, 9.444, 18.523], [2.506, 5.718, 18.534], [0.538, 6.97, 19.613], [0.531, 4.484, 19.612], [0.555, 2.002, 19.627], [-3.838, 5.72, 19.59], [0.547, 9.449, 19.603], [-1.436, 5.722, 20.644], [-1.434, 3.253, 20.636], [2.93, 6.967, 20.67], [2.939, 4.483, 20.675], [-1.432, 8.199, 20.659], [0.969, 10.685, 21.748], [0.972, 8.205, 21.74], [0.982, 5.722, 21.744], [0.98, 3.251, 21.768], [-3.39, 6.96, 21.766], [-0.992, 9.43, 22.813], [-1.005, 6.97, 22.795], [-1.01, 4.488, 22.788], [-0.985, 2.018, 22.812], [3.35, 5.727, 22.81]]}}, {"contact_face": "(100)", "contact_strains_percent": [5.8, -0.2], "area_angstrom2": 81.0, "formula": "Al39Cu97Sb39", "electron_barrier_eV": 0.87, "hole_barrier_eV": 0.7, "interface_energy_J_per_m2": 0.87, "rough_electron_barriers_at_the_semiconductors_upper_and_lower_faces_from_the_field_in_its_middle_eV": [0.97, 0.77], "k_mesh": [4, 4, 1], "largest_force_eV_per_angstrom": 0.024, "relaxation_settled": true, "thickest_mixed_layer_angstrom": 1.7, "contact_atoms": 97, "contact_atoms_over_3.6_angstrom_from_the_semiconductors": 61, "structure_from_the_learned_potential": {"lattice_angstrom": [[4.37, 6.18, 0.0], [-8.74, 6.18, 0.0], [-0.732, 2.05, 42.102]], "species": ["Cu", "Cu", "Cu", "Cu", "Cu", "Cu", "Cu", "Cu", "Cu", "Cu", "Cu", "Cu", "Cu", "Cu", "Cu", "Cu", "Cu", "Cu", "Cu", "Cu", "Cu", "Cu", "Cu", "Cu", "Al", "Al", "Cu", "Al", "Sb", "Sb", "Sb", "Sb", "Al", "Sb", "Al", "Sb", "Al", "Al", "Sb", "Al", "Sb", "Al", "Sb", "Al", "Al", "Al", "Sb", "Sb", "Sb", "Al", "Al", "Al", "Sb", "Sb", "Sb", "Al", "Al", "Al", "Sb", "Sb", "Sb", "Al", "Al", "Al", "Sb", "Sb", "Sb", "Al", "Al", "Al", "Sb", "Sb", "Sb", "Al", "Al", "Al", "Sb", "Sb", "Sb", "Al", "Sb", "Al", "Al", "Sb", "Sb", "Al", "Sb", "Sb", "Sb", "Al", "Al", "Al", "Sb", "Al", "Al", "Sb", "Sb", "Sb", "Sb", "Sb", "Al", "Al", "Cu", "Cu", "Cu", "Cu", "Cu", "Cu", "Cu", "Al", "Cu", "Cu", "Cu", "Cu", "Cu", "Cu", "Cu", "Cu", "Cu", "Cu", "Cu", "Cu", "Cu", "Cu", "Cu", "Cu", "Cu", "Cu", "Cu", "Cu", "Cu", "Cu", "Cu", "Cu", "Cu", "Cu", "Cu", "Cu", "Cu", "Cu", "Cu", "Cu", "Cu", "Cu", "Cu", "Cu", "Cu", "Cu", "Cu", "Cu", "Cu", "Cu", "Cu", "Cu", "Cu", "Cu", "Cu", "Cu", "Cu", "Cu", "Cu", "Cu", "Cu", "Cu", "Cu", "Cu", "Cu", "Cu", "Cu", "Cu", "Cu", "Cu", "Cu", "Cu", "Cu"], "cartesian_positions_angstrom": [[-1.304, 7.037, -15.802], [-3.547, 8.595, -15.781], [-2.058, 10.646, -15.771], [0.139, 9.08, -15.787], [-2.761, 4.933, -15.78], [-4.974, 6.507, -15.76], [-0.56, 3.405, -15.664], [2.328, 7.546, -15.644], [-5.694, 10.133, -15.614], [-7.148, 8.051, -15.601], [-4.215, 12.203, -15.6], [0.893, 5.503, -15.614], [-3.134, 6.724, -14.116], [-1.757, 8.86, -14.115], [-1.005, 5.251, -14.066], [-4.552, 4.648, -14.07], [-2.44, 3.217, -14.002], [-5.197, 8.266, -13.993], [-3.831, 10.369, -13.954], [2.71, 5.715, -13.853], [-0.202, 1.655, -13.839], [0.313, 7.438, -13.902], [1.184, 3.758, -13.837], [-6.614, 6.086, -13.833], [0.505, 5.577, -12.193], [-4.592, 6.294, -12.211], [-1.879, 10.36, -12.202], [-4.179, 12.069, -12.183], [-2.146, 1.556, -12.028], [-6.831, 8.122, -12.026], [-1.896, 7.468, -11.946], [-4.399, 4.685, -9.97], [-2.18, 3.128, -9.847], [-4.337, 10.796, -9.829], [-2.164, 9.219, -9.826], [0.022, 4.636, -9.75], [2.187, 3.127, -9.658], [-4.366, 6.135, -7.674], [-2.188, 1.57, -7.672], [4.363, 6.184, -7.641], [-2.194, 7.71, -7.644], [0.003, 6.217, -7.609], [-6.532, 7.668, -7.6], [-2.185, 9.27, -5.463], [-6.555, 9.27, -5.463], [-2.185, 3.09, -5.463], [-4.37, 4.635, -5.463], [-4.37, 10.816, -5.463], [0.0, 4.635, -5.463], [-4.37, 6.18, -3.278], [-4.37, 12.361, -3.278], [0.0, 6.18, -3.278], [-2.185, 7.725, -3.278], [-6.555, 7.725, -3.278], [2.185, 7.725, -3.278], [-2.185, 9.27, -1.092], [-6.555, 9.27, -1.092], [-2.185, 3.09, -1.092], [-4.37, 4.635, -1.092], [-4.37, 10.816, -1.092], [0.0, 4.635, -1.092], [-4.37, 6.18, 1.092], [-8.74, 6.18, 1.092], [0.0, 6.18, 1.092], [-2.185, 7.725, 1.092], [-6.555, 7.725, 1.092], [2.185, 7.725, 1.092], [-2.185, 9.27, 3.278], [-6.555, 9.27, 3.278], [-2.185, 3.09, 3.278], [-4.37, 4.635, 3.278], [-4.37, 10.816, 3.278], [0.0, 4.635, 3.278], [-4.37, 6.18, 5.463], [-8.74, 6.18, 5.463], [0.0, 6.18, 5.463], [-2.185, 7.725, 5.463], [-6.555, 7.725, 5.463], [2.185, 7.725, 5.463], [-2.188, 3.096, 7.628], [-0.004, 4.635, 7.64], [-2.193, 9.289, 7.634], [-6.561, 9.265, 7.646], [-4.38, 10.818, 7.661], [-4.366, 4.646, 7.68], [-0.032, 6.254, 9.757], [2.203, 7.697, 9.786], [-6.54, 7.676, 9.816], [-2.216, 7.765, 9.834], [-4.362, 12.324, 9.87], [-4.351, 6.152, 9.904], [-2.254, 3.174, 11.86], [-0.026, 4.666, 11.882], [2.139, 3.142, 11.887], [-2.122, 9.27, 12.039], [-4.364, 10.784, 12.093], [-4.397, 4.72, 12.177], [-2.362, 1.693, 14.127], [-1.999, 7.563, 14.168], [-7.129, 8.247, 14.284], [0.295, 5.695, 14.317], [4.273, 6.057, 14.359], [-3.266, 5.3, 14.393], [0.004, 7.653, 15.969], [2.367, 5.92, 15.99], [0.848, 3.952, 16.006], [-0.548, 1.891, 16.01], [-2.799, 3.444, 16.051], [-7.007, 6.378, 16.096], [-4.962, 4.872, 16.105], [-1.388, 5.487, 16.087], [-3.608, 7.034, 16.163], [-2.16, 9.137, 16.181], [-4.22, 10.624, 16.192], [-5.587, 8.557, 16.234], [0.492, 5.751, 17.708], [1.944, 7.796, 17.739], [4.136, 6.273, 17.795], [-0.957, 3.675, 17.778], [1.21, 2.13, 17.808], [-3.142, 5.193, 17.835], [2.656, 4.214, 17.823], [-0.232, 9.312, 17.857], [-1.69, 7.284, 17.861], [-2.395, 10.872, 17.897], [-5.308, 6.726, 17.908], [-3.879, 8.822, 17.941], [-4.94, 4.936, 19.606], [-2.762, 3.396, 19.525], [-0.613, 1.882, 19.502], [-7.172, 6.517, 19.558], [-2.036, 9.071, 19.6], [0.164, 7.504, 19.522], [2.302, 6.008, 19.5], [-4.266, 10.653, 19.572], [-3.483, 6.992, 19.589], [-1.297, 5.462, 19.522], [0.846, 3.948, 19.504], [-5.734, 8.586, 19.564], [-0.194, 9.303, 21.271], [1.966, 7.786, 21.241], [4.108, 6.272, 21.256], [-2.429, 10.89, 21.277], [-1.652, 7.254, 21.271], [0.51, 5.724, 21.243], [2.651, 4.212, 21.256], [-3.885, 8.826, 21.269], [-3.104, 5.192, 21.274], [-0.95, 3.669, 21.234], [1.194, 2.15, 21.253], [-5.337, 6.772, 21.27], [0.175, 7.506, 22.98], [2.298, 6.007, 22.98], [-4.27, 10.643, 22.975], [-2.033, 9.068, 22.971], [-1.28, 5.45, 22.981], [0.838, 3.945, 22.977], [-5.722, 8.589, 22.971], [-3.485, 7.006, 22.965], [-2.739, 3.388, 22.974], [-0.616, 1.89, 22.976], [-7.181, 6.529, 22.961], [-4.946, 4.941, 22.96], [0.516, 5.732, 24.746], [2.626, 4.219, 24.692], [-3.876, 8.816, 24.648], [-1.636, 7.246, 24.675], [-0.946, 3.665, 24.737], [1.188, 2.154, 24.694], [-5.332, 6.762, 24.625], [-3.1, 5.183, 24.664], [1.971, 7.792, 24.744], [4.095, 6.288, 24.685], [-2.432, 10.895, 24.636], [-0.177, 9.302, 24.673]]}, "structure_relaxed_in_r2scan": {"lattice_angstrom": [[4.37, 6.18, 0.0], [-8.74, 6.18, 0.0], [-0.73, 2.054, 42.122]], "species": ["Cu", "Cu", "Cu", "Cu", "Cu", "Cu", "Cu", "Cu", "Cu", "Cu", "Cu", "Cu", "Cu", "Cu", "Cu", "Cu", "Cu", "Cu", "Cu", "Cu", "Cu", "Cu", "Cu", "Cu", "Al", "Al", "Cu", "Al", "Sb", "Sb", "Sb", "Sb", "Al", "Sb", "Al", "Sb", "Al", "Al", "Sb", "Al", "Sb", "Al", "Sb", "Al", "Al", "Al", "Sb", "Sb", "Sb", "Al", "Al", "Al", "Sb", "Sb", "Sb", "Al", "Al", "Al", "Sb", "Sb", "Sb", "Al", "Al", "Al", "Sb", "Sb", "Sb", "Al", "Al", "Al", "Sb", "Sb", "Sb", "Al", "Al", "Al", "Sb", "Sb", "Sb", "Al", "Sb", "Al", "Al", "Sb", "Sb", "Al", "Sb", "Sb", "Sb", "Al", "Al", "Al", "Sb", "Al", "Al", "Sb", "Sb", "Sb", "Sb", "Sb", "Al", "Al", "Cu", "Cu", "Cu", "Cu", "Cu", "Cu", "Cu", "Al", "Cu", "Cu", "Cu", "Cu", "Cu", "Cu", "Cu", "Cu", "Cu", "Cu", "Cu", "Cu", "Cu", "Cu", "Cu", "Cu", "Cu", "Cu", "Cu", "Cu", "Cu", "Cu", "Cu", "Cu", "Cu", "Cu", "Cu", "Cu", "Cu", "Cu", "Cu", "Cu", "Cu", "Cu", "Cu", "Cu", "Cu", "Cu", "Cu", "Cu", "Cu", "Cu", "Cu", "Cu", "Cu", "Cu", "Cu", "Cu", "Cu", "Cu", "Cu", "Cu", "Cu", "Cu", "Cu", "Cu", "Cu", "Cu", "Cu", "Cu", "Cu", "Cu", "Cu", "Cu", "Cu"], "cartesian_positions_angstrom": [[-1.31, 7.027, -15.796], [-3.553, 8.586, -15.78], [-2.061, 10.639, -15.784], [0.146, 9.065, -15.79], [-2.756, 4.922, -15.777], [-4.977, 6.5, -15.762], [-0.559, 3.386, -15.676], [2.318, 7.527, -15.64], [-5.702, 10.118, -15.629], [-7.146, 8.033, -15.605], [-4.222, 12.195, -15.612], [0.895, 5.494, -15.612], [-3.13, 6.712, -14.119], [-1.757, 8.862, -14.128], [-0.996, 5.226, -14.07], [-4.543, 4.631, -14.074], [-2.436, 3.2, -14.012], [-5.208, 8.253, -13.993], [-3.847, 10.354, -13.964], [2.719, 5.692, -13.866], [-0.202, 1.636, -13.858], [0.308, 7.431, -13.908], [1.19, 3.733, -13.834], [-6.633, 6.081, -13.871], [0.535, 5.585, -12.212], [-4.61, 6.292, -12.224], [-1.884, 10.366, -12.235], [-4.168, 12.056, -12.181], [-2.139, 1.55, -12.028], [-6.834, 8.094, -12.001], [-1.921, 7.48, -11.935], [-4.406, 4.709, -9.961], [-2.194, 3.148, -9.854], [-4.356, 10.81, -9.813], [-2.177, 9.239, -9.844], [0.02, 4.647, -9.764], [2.18, 3.129, -9.646], [-4.362, 6.148, -7.673], [-2.191, 1.583, -7.669], [4.354, 6.19, -7.64], [-2.192, 7.728, -7.644], [0.001, 6.22, -7.621], [-6.54, 7.671, -7.586], [-2.185, 9.27, -5.463], [-6.555, 9.27, -5.463], [-2.185, 3.09, -5.463], [-4.37, 4.635, -5.463], [-4.37, 10.816, -5.463], [0.0, 4.635, -5.463], [-4.37, 6.18, -3.278], [-4.37, 12.361, -3.278], [0.0, 6.18, -3.278], [-2.185, 7.725, -3.278], [-6.555, 7.725, -3.278], [2.185, 7.725, -3.278], [-2.185, 9.27, -1.092], [-6.555, 9.27, -1.092], [-2.185, 3.09, -1.092], [-4.37, 4.635, -1.092], [-4.37, 10.816, -1.092], [0.0, 4.635, -1.092], [-4.37, 6.18, 1.092], [-8.74, 6.18, 1.092], [0.0, 6.18, 1.092], [-2.185, 7.725, 1.092], [-6.555, 7.725, 1.092], [2.185, 7.725, 1.092], [-2.185, 9.27, 3.278], [-6.555, 9.27, 3.278], [-2.185, 3.09, 3.278], [-4.37, 4.635, 3.278], [-4.37, 10.816, 3.278], [0.0, 4.635, 3.278], [-4.37, 6.18, 5.463], [-8.74, 6.18, 5.463], [0.0, 6.18, 5.463], [-2.185, 7.725, 5.463], [-6.555, 7.725, 5.463], [2.185, 7.725, 5.463], [-2.18, 3.095, 7.632], [0.004, 4.638, 7.636], [-2.186, 9.285, 7.638], [-6.556, 9.262, 7.653], [-4.374, 10.816, 7.653], [-4.363, 4.643, 7.664], [-0.02, 6.248, 9.77], [2.213, 7.702, 9.785], [-6.538, 7.672, 9.81], [-2.206, 7.763, 9.825], [-4.357, 12.317, 9.873], [-4.342, 6.151, 9.891], [-2.236, 3.179, 11.857], [-0.003, 4.662, 11.893], [2.162, 3.134, 11.89], [-2.114, 9.269, 12.038], [-4.352, 10.791, 12.099], [-4.381, 4.715, 12.144], [-2.358, 1.701, 14.124], [-2.006, 7.551, 14.146], [-7.124, 8.241, 14.287], [0.293, 5.742, 14.314], [4.281, 6.086, 14.362], [-3.306, 5.324, 14.37], [-0.005, 7.673, 15.978], [2.362, 5.928, 16.002], [0.845, 3.962, 15.993], [-0.56, 1.909, 16.021], [-2.796, 3.447, 16.047], [-6.994, 6.383, 16.107], [-4.958, 4.862, 16.103], [-1.391, 5.484, 16.079], [-3.608, 7.033, 16.157], [-2.172, 9.122, 16.17], [-4.22, 10.628, 16.188], [-5.586, 8.566, 16.231], [0.484, 5.754, 17.701], [1.937, 7.799, 17.73], [4.14, 6.282, 17.785], [-0.958, 3.679, 17.783], [1.203, 2.145, 17.792], [-3.129, 5.19, 17.837], [2.657, 4.218, 17.822], [-0.232, 9.302, 17.867], [-1.687, 7.28, 17.856], [-2.399, 10.864, 17.887], [-5.308, 6.731, 17.907], [-3.88, 8.821, 17.93], [-4.941, 4.932, 19.599], [-2.766, 3.399, 19.521], [-0.615, 1.879, 19.493], [-7.169, 6.519, 19.538], [-2.049, 9.073, 19.594], [0.165, 7.494, 19.518], [2.307, 6.007, 19.488], [-4.266, 10.654, 19.562], [-3.478, 6.991, 19.577], [-1.299, 5.465, 19.52], [0.851, 3.952, 19.496], [-5.741, 8.589, 19.548], [-0.199, 9.296, 21.266], [1.964, 7.791, 21.235], [4.11, 6.268, 21.248], [-2.429, 10.893, 21.274], [-1.652, 7.26, 21.27], [0.511, 5.72, 21.242], [2.652, 4.212, 21.256], [-3.892, 8.819, 21.267], [-3.107, 5.19, 21.277], [-0.951, 3.667, 21.227], [1.193, 2.146, 21.245], [-5.336, 6.769, 21.27], [0.178, 7.502, 22.996], [2.296, 6.014, 22.982], [-4.268, 10.636, 22.986], [-2.038, 9.07, 22.979], [-1.28, 5.448, 22.986], [0.836, 3.937, 22.986], [-5.729, 8.589, 22.983], [-3.48, 7.002, 22.979], [-2.743, 3.385, 22.98], [-0.616, 1.886, 22.986], [-7.184, 6.528, 22.97], [-4.948, 4.933, 22.973], [0.515, 5.72, 24.768], [2.624, 4.217, 24.699], [-3.877, 8.811, 24.666], [-1.635, 7.245, 24.693], [-0.956, 3.662, 24.745], [1.191, 2.149, 24.709], [-5.324, 6.756, 24.639], [-3.104, 5.182, 24.683], [1.971, 7.789, 24.763], [4.096, 6.279, 24.696], [-2.435, 10.892, 24.658], [-0.185, 9.299, 24.686]]}}], "notes_on_the_results": {"notes": ["in 2 of its 4 cells the two crystals have mixed, so the interface isn't abrupt: the barrier there is that of the mixed layer found, and not of the contact's own crystal and face, and the interface energy includes the heat of that reaction, as far as this thin cell and short search let it go"]}, "run_times": ["structure search with the learned potential PET-MAD, 6 runs (112 to 175 atoms): 589 to 1,150 s each on 16 vCPUs (AMD EPYC, Intel Xeon).", "r²SCAN relaxation in our DFT code, 4 runs (112 to 175 atoms): 87 to 383 s each on 16 vCPUs (AMD EPYC, Intel Xeon).", "r²SCAN single point in our DFT code (112 atoms): 654 s on 16 vCPUs (AMD EPYC).", "r²SCAN single point in our DFT code, 2 runs (159 to 175 atoms): 265 to 396 s each on 60 vCPUs (AMD EPYC).", "r²SCAN single point in our DFT code (115 atoms): 174 s on 16 vCPUs (Intel Xeon)."]}